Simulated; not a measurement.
{"formula": "Ag4HgGe2S7", "space_group": "Cc", "property": "point defect", "of": {"defect": "Hg vacancy"}, "method": {"name": "HSE06 supercell at one k-point, with the atoms held where r²SCAN left them after a search in PBEsol, and corrected for its size", "program": "VASP 6.6.1, with our DFT code for the band gap and the permittivities, and pydefect 0.10.1 for the correction", "known_error": "This sort of defect wasn't checked systematically, but donors' levels deeper than 0.1 eV were 0.3 eV from measured ones on average, and anion vacancies' 0.5 eV."}, "notes": ["Charges from +4 to −2 were calculated, in a supercell of 84 atoms whose images lie 10.6 Å apart. There, at one mean-value k-point, away from Γ, VASP relaxed 46 defect structures with PBEsol, and then, with r²SCAN, the best at each charge that the defect held. A relaxation stops, often at its first step in the second functional, once it is predicted to gain under 4 meV more in the first or 8 meV in the second, and that gain is counted. One that runs out of steps may have up to 50 meV left. The size correction (after Kumagai and Oba) uses a static permittivity of 11.6 to 14.5 by axis.", "At a charge of 0 or above, the vacancy's holes can bond the anions around it in many ways. So further starting structures brought those anions together, or moved one towards the empty site. The most promising new structures, if any, were also relaxed in r²SCAN, and count where it finds them clearly lower. A still lower one isn't ruled out.", "Only the nearest neighbours are listed, so longer bonds may be left out.", "The remaining notes are on the crystal's structure and ground state.", "r²SCAN puts Cu's and Ag's filled d levels too high, so such a compound's gap is typically 0.6 to 1.1 eV too narrow, and can close."], "caution": "Some of these results are doubtful; see the notes after them.", "structure": {"cell": {"a": 17.621, "b": 6.818, "c": 10.585, "beta": 92.79}, "sites": [["Ag", "4a", 0, 0.1067, 0], ["Ag", "4a", 0.0644, 0.2815, 0.3645], ["Ag", "4a", 0.2144, 0.3136, 0.0716], ["Ag", "4a", 0.2775, 0.1711, 0.4555], ["Hg", "4a", 0.4293, 0.1648, 0.186], ["Ge", "4a", 0.1385, 0.179, 0.7119], ["Ge", "4a", 0.3487, 0.3291, 0.7844], ["S", "4a", 0.0495, 0.3299, 0.8215], ["S", "4a", 0.1074, 0.1254, 0.1683], ["S", "4a", 0.1638, 0.3384, 0.5404], ["S", "4a", 0.2439, 0.1703, 0.8556], ["S", "4a", 0.3147, 0.3594, 0.2522], ["S", "4a", 0.3902, 0.1855, 0.6122], ["S", "4a", 0.4342, 0.2882, 0.9418]], "relaxed_in": "r²SCAN", "starting_structure": "a calculated one from the Materials Project"}, "values": {"host_band_gap_eV": 1.62, "stable_charges": null, "transition_levels": [{"charges": "+2/0", "above_valence_band_eV": null, "below_conduction_band_eV": null}, {"charges": "0/-2", "above_valence_band_eV": null, "below_conduction_band_eV": null}]}, "ground_state": {"method": "r²SCAN", "program": "our DFT code", "energy_above_hull_meV_per_atom": 3, "magnetic_order": "none"}, "notes_on_the_results": {"notes": ["VASP then ran HSE06 on five of the defect's structures and on the perfect cell, with the atoms held. Those are the states that were stable in r²SCAN or might become so, and the hybrid hasn't tested any other charge. The valence-band top is the perfect cell's highest level, moved by r²SCAN's step from its k-point to the true top, and the gap of 1.6 eV is HSE06's by our DFT code. These values leave out spin–orbit coupling, which hardly changes the ground state's gap.", "As the Fermi level rises through the gap, the defect's charge seems to go from +2 to 0, then −2. (+2/0) isn't settled, and came out 0.37 eV above the valence-band top and 1.26 eV below the conduction-band bottom. It takes more than one electron at once (negative U), and there the charge +1 lies 0.81 eV higher. (0/−2) isn't settled: at a charge of −1, the search for a trapped hole found only one that has at most a quarter of its orbital on any one atom, and whose depth this method can't give. Such a carrier can still be a small polaron that one atom shares with its neighbours. By r²SCAN or r²SCAN+rVV10, with the self-interaction taken out, most that we examined had over two thirds of their orbital on seven atoms. Whatever that state's energy, the charges 0 and −2 cross 0.50 eV above the valence-band top and 1.12 eV below the conduction-band bottom. The charge of 0 may not be stable at all, since the state at a charge of −1 may lie lower.", "Counting from the valence-band top, the study from r²SCAN's energies, in the same gap, has (+2/0) at 0.39 eV; (0/−2) unsettled at 0.46 eV. Not all of that study's levels are settled.", "At a charge of −2, its 4 nearest S (at first 2.50 to 2.72 Å away) move by 0.1 to 0.3 Å inwards. At a charge of 0, one S atom nearby moves 1.2 Å, and then has 1 S at 2.08 Å and 1 Ge at 2.41 Å, while one other S atom moves 0.8 Å. At a charge of +2, one S atom nearby moves 2.5 Å, into the empty site, and then has 2 S at 2.03 to 2.15 Å.", "The study in r²SCAN has these doubts, which the hybrid hasn't tested. With the Fermi level at the valence-band top, Ge on Hg's site and a distant vacancy of Ge together cost 0.7 eV less, so there this vacancy may turn into such a pair."]}, "run_times": {"this_property": ["Our DFT code, HSE06 single point with band energies (28 atoms, 30 k-points, bands at 3 k-points): 9.1 min on 32 vCPUs (AMD EPYC).", "Our DFT code, r²SCAN single point with band energies (28 atoms, 30 k-points, bands at 4 k-points): 18 s on 16 vCPUs (AMD EPYC).", "Our DFT code, r²SCAN DFPT Γ-point phonons, permittivity and Born charges with their ground state (28 atoms, 45 k-points, 144-point k-mesh for the density and further k-points of its own for the field's response): 14 min on 16 vCPUs (AMD EPYC).", "Our DFT code, r²SCAN DFPT Γ-point phonons with their ground state (28 atoms, 162 k-points): 23 min on 16 vCPUs (AMD EPYC).", "pydefect, finite-size charge corrections, 51 runs: 2 to 4 s each on 4 vCPUs, summing to 2.0 min.", "Its runs, timed or not, include those on the perfect crystal, and the semilocal search for the defect's structures."]}}